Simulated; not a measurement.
{"formula": "Sc3FeAl3Si2", "space_group": "P-62m", "property": "magnetocrystalline anisotropy and orbital moments", "method": {"name": "r²SCAN with spin–orbit coupling, in the projected form, by second variation, summed by tetrahedra", "program": "dft", "known_error": "On 20 ferromagnetic metals in our tests, given their measured structures and orders, it had the measured easy direction for 16 and the anisotropy constant within a factor of two for 10, but another order can reverse its sign. r²SCAN has no unique form for spins that can tilt. On 60 random magnets with small cells, in the DFT code but with smearing, older PAW data and coarser k-meshes, the spin–orbit part in its multicollinear form, which we trust less, differed from the projected form's by a median of 21%, and had the other sign for 6. In the projected form, second variation came within 10% of self-consistent runs for 56 of the 58 of those that had both."}, "notes": ["The anisotropy is for 0 K, and includes the dipolar energy. We haven't tested the orbital moments against measurements.", "The remaining notes are on the crystal's structure and ground state.", "r²SCAN can give a metal moments that are too large, or that the real one lacks, and can choose the wrong order."], "values": {"anisotropy_constant_MJ_per_m3": 0.15, "anisotropy_energy_meV_per_magnetic_atom": 0.14, "easy_axis": "c", "direction_is_clear_of_the_k_point_error": true, "orbital_moments_μB": {"spins along c": {"Sc": -0.004, "Fe": 0.059}, "spins along a": {"Sc": -0.001, "Fe": 0.044}}}, "structure": {"cell": {"a": 6.581, "c": 3.992}, "sites": [["Sc", "3f", 0.4143, 0, 0], ["Fe", "1a", 0, 0, 0], ["Al", "3g", 0.7647, 0, 0.5], ["Si", "2d", "1/3", "2/3", 0.5]], "relaxed_in": "r²SCAN", "starting_structure": "a calculated one from the Open Quantum Materials Database"}, "ground_state": {"method": "r²SCAN", "program": "dft", "energy_above_hull_meV_per_atom": 0, "magnetic_order": "antiferromagnetic"}, "notes_on_the_results": {"notes": ["In the calculated order, spins are opposed in all of the Fe–Fe pairs at 3.99 Å. The real crystal's pattern can be another.", "Spin–orbit coupling is added to the collinear state by second variation. In r²SCAN the spin moments within atomic spheres are Sc ±0.07, Fe ±1.72 μB.", "The easy axis is c. Spins at right angles to it, along a, cost 0.139 meV per magnetic atom more, so K = 0.148 MJ/m³, to within about 0.037 from the k-points and how they are summed.", "In meV per magnetic atom, the energy along a less that along c is made of +0.074 from spin–orbit coupling in second variation with smearing, +0.068 from removing the smearing and −0.004 from the dipolar fields between the atoms (without a sample's shape). Half the change in each element's spin–orbit energy is Sc −0.013, Fe +0.087, Al −0.003, Si +0.002. That splits what two elements cause together equally between them, and would add up to the first part if second order were exact. The shares leave out what removing the smearing adds, so they are at best a rough guide to which element causes the anisotropy.", "Orbital moments are means over a site's atoms, projected on orthogonalised (Löwdin) atomic orbitals, in second variation, and positive where parallel to the atom's spin.", "The dipolar part is summed over the spin density of the run without spin–orbit coupling. It leaves out each atom's field on itself, taking an atom to be all the points that lie nearest to it.", "In its projected form, r²SCAN sees the spin density only along the direction that is being tested, so a tilt of the spins away from that direction has no exchange field.", "The finest k-mesh has 1,440 points. The directions' energies are summed on it by tetrahedra, which have no smearing but converge more slowly with the k-mesh. The density, the spin and orbital moments and the elements' shares have a Gaussian smearing of 0.1 eV. The PAW data and the cutoff, of 561 eV, are the defaults of the DFT code."]}, "run_times": {"this_property": ["r²SCAN single point (18 atoms, 180 k-points, spin-polarised): 46 s on 4 vCPUs (Intel Xeon).", "NumPy and SciPy, dipolar sum over the spin density: 14 s on 4 vCPUs (Intel Xeon).", "r²SCAN single point with force-theorem magnetic anisotropy, continued from the converged state (18 atoms, 180 k-points, 1,440-point k-mesh for the non-self-consistent bands, spin-polarised): 10 min on 4 vCPUs (Intel Xeon).", "Together these used 45 vCPU-minutes."]}}